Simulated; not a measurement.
{"formula": "Ag6CdTe4", "space_group": "I-42m", "property": "electric field gradients and quadrupole couplings", "method": {"name": "r²SCAN+rVV10", "program": "dft", "known_error": "In our tests on 74 crystals, 83 quadrupole couplings of various elements lay typically 10% from the measured ones, and within 25% four times in five, though small ones can be far off."}, "notes": ["The gradients are for atoms at rest. Vzz is the tensor's principal value of largest size. A site's number counts its element's sites in the structure's order.", "Spin–orbit coupling is left out, which can move the gradients at and beside Te. In our tests it moved some heavy elements' by next to nothing, and Bi's in Bi₂Se₃ by over half.", "The remaining notes are on the crystal's structure and ground state.", "r²SCAN+rVV10 puts Cu's and Ag's filled d levels too high, so such a compound's gap is typically 0.6 to 1.1 eV too narrow, and can close."], "caution": "Some of these results are doubtful; see the notes after them.", "structure": {"cell": {"a": 6.979, "c": 10.932}, "sites": [["Ag", "4c", 0, 0.5, 0], ["Ag", "8i", 0.1463, 0.1463, 0.3953], ["Cd", "2a", 0, 0, 0], ["Te", "8i", 0.241, 0.241, 0.1486]], "relaxed_in": "r²SCAN+rVV10", "starting_structure": "a calculated one from the Alexandria database"}, "values": {"sites": {"Ag1": {"Vzz_1e21_V_per_m2": -2.28, "asymmetry": 0.49, "Vzz_axis": "at right angles to c"}, "Ag2": {"Vzz_1e21_V_per_m2": 5.22, "asymmetry": 0.01, "Vzz_axis": "at right angles to c (towards a neighbouring Ag)"}, "Cd": {"Vzz_1e21_V_per_m2": 0.42, "asymmetry": 0.0}, "Te": {"Vzz_1e21_V_per_m2": 14.0, "asymmetry": 0.82}}}, "ground_state": {"method": "r²SCAN+rVV10", "program": "dft", "energy_above_hull_meV_per_atom": 44, "magnetic_order": "none"}, "notes_on_the_results": {"notes": ["By Löwdin's projections, Ag1's d orbitals hold 9.90 electrons, and dxy + dx²−y² − (dxz + dyz)/2 − dz² is +0.01, with z along the axis of Vzz; Ag2's d orbitals hold 9.90 electrons, and dxy + dx²−y² − (dxz + dyz)/2 − dz² is 0.00, with z along the axis of Vzz. These counts move charge from anions to cations, so they compare only between sites with like neighbours, and to about 0.03 electron. A positive imbalance makes Vzz more positive, but uneven p orbitals, which aren't counted, often outweigh it.", "At Cd and Te, a coarser mesh of k-points may change the gradient by up to a quarter, or by 0.04 × 10²¹ V/m² where it is small.", "Where the asymmetry is near 1, Vzz's sign and axis say little."]}, "run_times": {"this_property": ["r²SCAN+rVV10 single point with electric field gradients (11 atoms, 9×9×9 k-mesh): 27 s on 16 vCPUs (Intel Xeon).", "r²SCAN+rVV10 single point with electric field gradients (11 atoms, 7×7×7 k-mesh): 34 s on 4 vCPUs (AMD EPYC).", "r²SCAN+rVV10 single point (11 atoms, 7×7×7 k-mesh): 47 s on 4 vCPUs (AMD EPYC).", "Together these used 13 vCPU-minutes."]}}